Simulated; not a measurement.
{"formula": "MgZr3As4", "space_group": "Cmmm", "property": "relaxed structure and formation energy", "method": {"name": "r²SCAN", "program": "dft", "known_error": "On compounds other than oxides and halides in our tests, it missed measured formation enthalpies by 0.06 eV per atom and volumes by 1.6% on average. Its competing phases and elements may have used any of our builds. Put on one zero, their energies agreed within 0.13 meV per atom in nine of ten, but about one magnetic run in fifty ended in another state."}, "notes": ["A learned potential took the relaxation's first steps, and DFT finished it. No distortion of lower symmetry was looked for, except any that an order of spins or orbitals brings, so the crystal may be unstable against one.", "The hull is built from a list of measured and predicted phases of these elements, in the same method. Most of those were relaxed by a learned potential and then loosely by DFT, which in a few left the potential's cell as it was.", "In our tests the cohesive energies of 22 transition metals missed by 0.4 eV per atom on average, and a compound carries its elements' errors in proportion.", "The states at the Fermi level are averaged over about 0.1 eV.", "A label such as Zr1 counts that element's sites, in the structure's order.", "The formation energy is relative to hcp Mg, ω-Zr (lower in r²SCAN than its usual form) and black As (not its usual form).", "Our list of phases has no other structure of this formula, so none was compared."], "values": {"formation_energy_eV_per_atom": -1.139, "energy_above_hull_meV_per_atom": 33, "cohesive_energy_eV_per_atom": 4.92, "band_gap_eV": 0.0, "states_at_fermi_level_per_eV_per_atom": 0.4, "unenhanced_sommerfeld_coefficient_mJ_per_K2_per_mol_of_atoms": 0.95, "density_g_per_cm3": 6.07, "volume_Å3_per_atom": 20.45, "magnetic_order": "none", "dimensions_of_bonding": 3, "is_polar": false, "nearest_neighbours_Å": {"Mg–As": 2.72, "Zr–As": 2.73}, "neighbours": {"Mg": "6 As (4 at 2.72 and 2 at 2.73 Å) [MgAs₆ octahedron]", "Zr1": "6 As (4 at 2.74 and 2 at 2.75 Å) [ZrAs₆ octahedron]", "Zr2": "6 As (4 at 2.73 and 2 at 2.74 Å) [ZrAs₆ octahedron]", "As1": "2 Mg at 2.72 Å and 4 Zr at 2.74 Å", "As2": "1 Mg at 2.73 Å and 5 Zr (4 at 2.73 and 1 at 2.75 Å)"}, "shortest_distances_of_other_pairs_Å": {"Mg–Mg": 3.85, "Zr–Zr": 3.85, "Mg–Zr": 3.87}, "lowest_mixture_of_other_formulas": [{"formula": "ZrAs", "space_group": "P6_3/mmc", "share_of_atoms": 0.667, "formation_energy_eV_per_atom": -1.332, "structure_is_from": "the Materials Project"}, {"formula": "Mg3As2", "space_group": "Ia-3", "share_of_atoms": 0.208, "formation_energy_eV_per_atom": -0.794, "structure_is_from": "the Materials Project"}, {"formula": "ZrAs2", "space_group": "Pnma", "share_of_atoms": 0.125, "formation_energy_eV_per_atom": -0.959, "structure_is_from": "the Materials Project"}], "energy_above_that_mixture_meV_per_atom": 33}, "structure": {"cell": {"a": 7.749, "b": 10.96, "c": 3.853}, "sites": [["Mg", "2a", 0, 0, 0], ["Zr", "2b", 0.5, 0, 0], ["Zr", "4f", 0.25, 0.25, 0.5], ["As", "4h", 0.2478, 0, 0.5], ["As", "4i", 0, 0.2491, 0]], "relaxed_in": "r²SCAN", "before_relaxation": {"source": "a calculated one from the Alexandria database", "space_group": "Cmmm", "cell": {"a": 7.811, "b": 11.008, "c": 3.854}, "sites": [["Mg", "2a", 0, 0, 0], ["Zr", "2b", 0.5, 0, 0], ["Zr", "4f", 0.25, 0.25, 0.5], ["As", "4h", 0.2469, 0, 0.5], ["As", "4i", 0, 0.2488, 0]]}}, "notes_on_the_results": {"notes": ["Through its 6 As, Mg shares edges with 2 Mg and 10 Zr, and corners with 6 Zr. Through its 6 As, Zr1 shares edges with 2 Mg and 10 Zr, and corners with 6 Mg. Through its 6 As, Zr2 shares edges with 4 Mg and 8 Zr, and corners with 6 Zr (Zr–As–Zr 179 to 180°).", "No lower state came from starting with parallel or opposed spins."]}, "run_times": {"relaxation_and_ground_state": ["The learned potential PET-MAD, first guess at the structure, which DFT may not use (8 atoms): 14 s on 4 vCPUs (AMD EPYC).", "r²SCAN single point, 9 runs (8 atoms): from 9 s (224 k-points, light settings) to 20 s (224 k-points, spin-polarised, light settings) on 4 vCPUs (AMD EPYC), summing to 2.1 min.", "r²SCAN single point, 3 runs (16 atoms, spin-polarised, light settings): from 9 s (5×5×5 k-mesh) to 12 s (112 k-points) on 16 vCPUs (AMD EPYC), summing to 32 s.", "r²SCAN relaxation, 2 runs (8 atoms): 9 s (240 k-points, 5 steps) and 13 s (600 k-points, 4 steps) on 16 vCPUs (AMD EPYC).", "r²SCAN single point with band energies (8 atoms, 250 k-points, bands at 246 k-points): 10 s on 16 vCPUs (AMD EPYC).", "Together these used 26 vCPU-minutes."]}}